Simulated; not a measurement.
{"material": "amorphous SiO₂/largely crystalline HfO₂ with an oxide layer of 75% Sr and 25% Sn", "family": "dipole layers between amorphous silica and largely crystalline hafnia", "design": {"dopant": "Sr", "codopant": "Sn", "share": 25}, "added_cations_1e14_per_cm2": {"Sn": 1.81, "Sr": 5.44}, "method": "Learned potentials made this structure. NEP89 quenched the two films, and PET-MAD relaxed them, and then, with every mass set to 25 u, melted the middle of the stack at 5000 K, held it at 3200 K for 4.5 ps, cooled it to 1400 K in 9 ps and then to 100 K, and relaxed it. r²SCAN at 500 eV (PAW, Γ point, dipole correction) then relaxed it for up to 12 steps, towards 0.12 eV/Å. Atoms tagged 0 stayed where the potentials put them, and those tagged 2 moved as one body. The undoped stacks' and crystalline oxides' values were calculated beforehand in the DFT code, with the same PAW files. A threshold shift is the vacuum step of a blank, which is the same stack with a layer of HfO₂, less this stack's.", "check_against_measurements": "This method missed its check: for six elements, differences between mean shifts were 0.32 V off, where 0.25 was allowed and predicting no change gives 0.44. That supports a large change's direction, and not its size. The other quantities are unchecked. No measured shift was compared for Sn. Measured with Sr alone, in other stacks: the most negative of five caps of unknown dose (Kirsch et al., Applied Physics Letters, 2008), whose shifts were 0.25 to 0.6 V in size (Sivasubramani et al., VLSI Symposium 2007).", "limits": "There is no silicon channel, gate metal or fixed charge, and the layer was put at the interface by hand. The potentials have no explicit long-range electrostatics. PET-MAD's energies favour large dipoles more than r²SCAN's do, so it probably exaggerates differences between layers. The slab's free faces can set its gap. The melt's height is fixed by an assumed volume for each oxide, which the added thickness mostly repeats.", "note": "This is one small glass. Its step scatters from glass to glass by 0.6 to 1.2 V, depending on the layer, so only the mean of many is a prediction. A state's shares are as the DFT code divides it among the atoms, and another division would give other shares.", "zero_of_the_shifts": "The blank only adds HfO₂ to HfO₂, which should shift nothing, yet its vacuum step lies 0.26 ± 0.05 V from that of the stack with no layer, for an unknown cause. So the zero of these shifts is unsure by about that much, and those from the blank were mostly more negative than the measured ones.", "threshold_shift_of_all_cells_V": {"mean": -0.89, "standard_error": 0.088, "cells": 121, "mean_from_the_stack_with_no_layer": -0.623}, "r2SCAN": {"vacuum_step_hafnia_less_silica_eV": -1.815, "slab_gap_eV": 3.417, "highest_filled_state_shares": {"O": 0.94, "Si": 0.05, "Hf": 0.0, "Sr": 0.01, "Sn": 0.0}, "lowest_empty_state_shares": {"O": 0.39, "Si": 0.0, "Hf": 0.61, "Sr": 0.0, "Sn": 0.0}, "threshold_shift_V": -0.007, "largest_force_left_eV_per_angstrom": 0.106, "dopants": {"Sn": {"effective_coordination_number": 5.34, "oxygen_bond_angstrom": 2.037, "share_of_its_oxygens_on_Si": 0.09, "share_of_its_oxygens_on_Hf": 0.91}, "Sr": {"effective_coordination_number": 5.83, "oxygen_bond_angstrom": 2.513, "share_of_its_oxygens_on_Si": 0.43, "share_of_its_oxygens_on_Hf": 0.64}}, "Si_O_Si_bridges": 45, "oxygens_on_one_Si": 7, "O_O_bonds": 0}, "structure_from_the_learned_potentials": {"cell_angstrom": [10.5, 10.5, 29.0], "elements": "O O Si O O O O O O Si Si Si Si O O Si O Si O O O Si Si O O Si O O Si O O O O Si O Si Si O O Si O O O O O O O O Si O O O Si O O O O Si Si Si Si O Si Si O O O O O Si O O Hf O O Hf O Hf Hf O O O Hf Hf O O Hf O Hf O Hf O O O Hf O Hf O O O O O Hf O O O O O O O O O O O O O O O O Hf O O Hf Hf O O O Hf O O Hf Hf O O O Hf O O Hf Hf O Hf Hf Hf Sr O O Sr Sr Sr O O O O O Sr Sn Sn O O Sr O", "tags": "110010010100100011101110111010101001111001101001011001010110000100111010212121212121211122222212111112212222111211112111111211222211222212212122111111111111111111", "positions_angstrom": [[9.231, 1.911, 9.552], [4.582, 8.513, 9.836], [0.344, 5.976, 6.142], [9.718, 9.804, 5.331], [2.51, 2.583, 12.852], [4.152, 6.838, 7.829], [7.251, 0.693, 5.215], [5.462, 4.424, 12.818], [0.529, 8.757, 7.45], [7.235, 10.222, 11.225], [0.458, 9.596, 8.822], [3.5, 6.407, 6.402], [4.562, 5.457, 11.91], [6.832, 5.11, 6.692], [0.654, 3.058, 7.874], [5.507, 4.121, 6.561], [6.934, 10.349, 9.672], [9.739, 8.308, 11.378], [7.927, 5.547, 9.134], [6.113, 8.684, 7.835], [1.259, 2.492, 10.389], [5.113, 3.504, 9.705], [8.514, 5.504, 10.679], [4.323, 5.068, 5.945], [1.524, 7.832, 14.428], [10.462, 7.342, 14.49], [3.117, 5.532, 12.508], [5.189, 3.599, 8.069], [0.306, 2.078, 9.137], [5.562, 2.706, 5.689], [8.042, 5.382, 17.889], [8.28, 10.356, 7.418], [7.823, 1.231, 11.612], [6.818, 10.139, 8.102], [4.544, 0.043, 5.299], [2.024, 9.467, 11.238], [2.594, 2.095, 11.262], [5.836, 9.607, 11.908], [9.791, 9.081, 9.811], [5.759, 1.071, 5.852], [3.595, 9.379, 7.449], [5.234, 7.035, 11.989], [6.602, 2.91, 10.087], [9.48, 6.137, 7.072], [3.927, 2.552, 10.405], [8.721, 3.647, 7.422], [3.735, 7.748, 5.44], [1.846, 9.22, 9.652], [0.486, 8.895, 5.815], [8.928, 3.916, 10.917], [9.562, 6.744, 10.797], [1.92, 6.02, 6.62], [4.563, 8.34, 8.253], [7.914, 3.34, 13.536], [1.916, 9.595, 5.371], [4.837, 4.966, 10.356], [0.292, 7.362, 5.246], [4.72, 8.466, 11.421], [8.11, 2.539, 10.55], [8.717, 0.44, 5.947], [3.476, 9.358, 5.821], [0.119, 4.393, 5.664], [10.071, 3.192, 6.658], [7.032, 4.642, 13.234], [9.642, 1.796, 5.945], [0.574, 0.648, 8.446], [2.502, 0.498, 11.451], [9.594, 7.601, 13.161], [0.622, 9.062, 11.927], [8.234, 5.179, 7.559], [8.305, 9.128, 11.751], [5.866, 0.78, 7.448], [6.644, 5.972, 22.258], [10.313, 8.456, 19.967], [4.895, 7.086, 21.967], [8.26, 9.33, 16.455], [6.642, 4.599, 23.73], [4.898, 4.415, 19.565], [1.396, 3.308, 23.358], [8.018, 8.208, 18.528], [3.146, 4.599, 23.729], [6.625, 0.276, 20.019], [8.395, 8.559, 23.354], [3.07, 2.036, 18.02], [1.398, 9.814, 21.772], [3.286, 10.405, 15.16], [8.211, 4.353, 19.647], [1.049, 3.001, 18.443], [3.144, 5.972, 22.256], [3.144, 9.849, 23.73], [10.145, 0.726, 22.254], [10.145, 4.602, 23.731], [3.145, 2.158, 23.785], [6.645, 7.408, 23.783], [1.378, 9.746, 19.518], [1.396, 4.563, 21.774], [1.764, 9.182, 15.886], [8.493, 2.6, 18.555], [0.774, 0.267, 14.748], [9.776, 2.197, 16.028], [3.027, 0.548, 20.126], [8.393, 4.564, 21.775], [8.395, 3.308, 23.358], [4.598, 0.55, 18.12], [10.145, 2.16, 23.782], [3.144, 7.408, 23.781], [4.895, 1.837, 21.968], [10.145, 7.411, 23.782], [10.109, 5.233, 19.966], [0.02, 5.842, 15.087], [3.036, 8.525, 19.806], [8.393, 9.813, 21.77], [10.226, 0.609, 20.101], [7.116, 0.392, 17.165], [5.041, 3.01, 17.947], [1.626, 0.541, 17.778], [8.394, 7.088, 21.967], [1.811, 5.733, 18.0], [6.648, 5.801, 20.045], [6.486, 1.706, 18.498], [1.492, 8.48, 17.831], [6.529, 3.211, 20.005], [10.195, 1.641, 17.792], [6.644, 0.723, 22.258], [9.559, 10.19, 17.855], [3.205, 3.273, 19.652], [10.144, 9.852, 23.724], [1.396, 8.558, 23.354], [4.894, 9.81, 21.773], [1.396, 1.84, 21.967], [8.778, 9.62, 19.711], [1.566, 4.557, 19.608], [4.896, 4.561, 21.772], [6.646, 2.158, 23.784], [6.645, 9.849, 23.729], [4.895, 8.556, 23.356], [4.86, 5.768, 17.982], [8.394, 1.839, 21.966], [3.144, 0.723, 22.258], [3.232, 7.185, 18.249], [1.394, 7.088, 21.966], [4.651, 9.795, 19.717], [10.144, 5.974, 22.258], [4.896, 3.307, 23.356], [5.195, 9.616, 16.154], [3.236, 8.688, 11.988], [2.784, 2.693, 16.065], [8.738, 4.347, 15.698], [7.178, 7.744, 13.594], [2.61, 5.595, 14.781], [7.7, 9.91, 14.702], [3.409, 7.882, 16.341], [6.903, 7.812, 16.271], [5.204, 8.291, 18.52], [3.243, 5.782, 20.129], [9.059, 1.191, 13.891], [6.594, 6.842, 18.05], [2.295, 1.508, 14.555], [7.076, 5.585, 14.53], [9.989, 8.334, 15.784], [10.159, 6.898, 17.983], [7.522, 5.662, 11.959]]}, "structure_after_r2SCAN": {"cell_angstrom": [10.5, 10.5, 29.0], "elements": "O O Si O O O O O O Si Si Si Si O O Si O Si O O O Si Si O O Si O O Si O O O O Si O Si Si O O Si O O O O O O O O Si O O O Si O O O O Si Si Si Si O Si Si O O O O O Si O O Hf O O Hf O Hf Hf O O O Hf Hf O O Hf O Hf O Hf O O O Hf O Hf O O O O O Hf O O O O O O O O O O O O O O O O Hf O O Hf Hf O O O Hf O O Hf Hf O O O Hf O O Hf Hf O Hf Hf Hf Sr O O Sr Sr Sr O O O O O Sr Sn Sn O O Sr O", "tags": "110010010100100011101110111010101001111001101001011001010110000100111010212121212121211122222212111112212222111211112111111211222211222212212122111111111111111111", "positions_angstrom": [[9.164, 1.956, 9.458], [4.593, 8.557, 9.833], [0.344, 5.976, 6.142], [9.718, 9.804, 5.331], [2.282, 2.882, 12.698], [4.152, 6.838, 7.829], [7.251, 0.693, 5.215], [5.526, 4.595, 12.825], [0.529, 8.757, 7.45], [7.265, 10.318, 11.21], [0.458, 9.596, 8.822], [3.5, 6.407, 6.402], [4.598, 5.6, 11.902], [6.832, 5.11, 6.692], [0.654, 3.058, 7.874], [5.507, 4.121, 6.561], [6.914, 10.406, 9.664], [9.784, 8.386, 11.332], [7.941, 5.577, 9.121], [6.113, 8.684, 7.835], [1.114, 2.543, 10.384], [5.07, 3.619, 9.696], [8.568, 5.582, 10.646], [4.323, 5.068, 5.945], [1.822, 8.18, 14.142], [10.748, 7.767, 14.304], [3.16, 5.689, 12.498], [5.189, 3.599, 8.069], [0.255, 2.078, 9.1], [5.562, 2.706, 5.689], [8.565, 6.328, 17.415], [8.28, 10.356, 7.418], [7.831, 1.344, 11.539], [6.818, 10.139, 8.102], [4.544, 0.043, 5.299], [2.052, 9.645, 11.199], [2.511, 2.274, 11.209], [5.861, 9.737, 11.927], [9.778, 9.08, 9.757], [5.759, 1.071, 5.852], [3.595, 9.379, 7.449], [5.273, 7.174, 12.001], [6.543, 2.997, 10.087], [9.48, 6.137, 7.072], [3.831, 2.736, 10.345], [8.721, 3.647, 7.422], [3.735, 7.748, 5.44], [1.861, 9.262, 9.641], [0.486, 8.895, 5.815], [8.913, 3.96, 10.883], [9.652, 6.786, 10.749], [1.92, 6.02, 6.62], [4.563, 8.34, 8.253], [8.03, 3.63, 13.534], [1.916, 9.595, 5.371], [4.873, 5.093, 10.351], [0.292, 7.362, 5.246], [4.74, 8.588, 11.417], [8.058, 2.622, 10.446], [8.717, 0.44, 5.947], [3.476, 9.358, 5.821], [0.119, 4.393, 5.664], [10.071, 3.192, 6.658], [7.082, 4.88, 13.223], [9.642, 1.796, 5.945], [0.574, 0.648, 8.446], [2.537, 0.673, 11.36], [9.75, 7.739, 13.033], [0.604, 9.326, 11.847], [8.234, 5.179, 7.559], [8.312, 9.172, 11.638], [5.866, 0.78, 7.448], [7.234, 7.01, 21.722], [10.86, 9.437, 19.468], [5.485, 8.124, 21.431], [8.744, 10.202, 15.907], [7.233, 5.637, 23.194], [5.487, 5.372, 19.066], [1.987, 4.346, 22.822], [8.547, 9.16, 18.018], [3.736, 5.638, 23.193], [7.236, 1.251, 19.443], [8.985, 9.597, 22.818], [3.653, 2.926, 17.705], [1.988, 10.852, 21.235], [3.494, 11.235, 14.774], [8.793, 5.308, 19.129], [1.596, 3.916, 18.119], [3.734, 7.01, 21.719], [3.734, 10.887, 23.194], [10.735, 1.764, 21.718], [10.735, 5.64, 23.194], [3.735, 3.196, 23.248], [7.235, 8.446, 23.247], [1.941, 10.661, 19.023], [1.986, 5.601, 21.238], [2.216, 9.745, 15.326], [9.078, 3.613, 17.855], [0.95, 0.683, 14.51], [10.908, 3.079, 15.466], [3.638, 1.568, 19.58], [8.983, 5.602, 21.239], [8.985, 4.346, 22.821], [5.203, 1.463, 17.567], [10.735, 3.198, 23.246], [3.734, 8.446, 23.244], [5.485, 2.875, 21.431], [10.735, 8.449, 23.246], [10.689, 6.199, 19.454], [0.302, 6.383, 15.129], [3.604, 9.53, 19.287], [8.983, 10.851, 21.234], [10.77, 1.61, 19.547], [7.668, 1.442, 16.481], [5.566, 3.943, 17.491], [2.14, 1.48, 17.404], [8.984, 8.126, 21.43], [2.43, 6.625, 17.454], [7.235, 6.776, 19.543], [7.055, 2.649, 17.904], [2.022, 9.356, 17.332], [7.148, 4.157, 19.455], [10.829, 2.54, 17.389], [7.235, 1.761, 21.721], [10.008, 11.172, 17.326], [3.793, 4.274, 19.247], [10.734, 10.89, 23.187], [1.986, 9.597, 22.818], [5.485, 10.848, 21.237], [1.986, 2.878, 21.431], [9.316, 10.582, 19.172], [2.158, 5.537, 19.114], [5.486, 5.599, 21.236], [7.236, 3.196, 23.247], [7.236, 10.888, 23.193], [5.486, 9.594, 22.82], [5.421, 6.683, 17.486], [8.985, 2.877, 21.43], [3.735, 1.761, 21.722], [3.821, 8.139, 17.742], [1.985, 8.126, 21.429], [5.249, 10.756, 19.18], [10.734, 7.012, 21.722], [5.486, 4.345, 22.82], [5.674, 10.742, 15.372], [3.267, 8.884, 11.967], [3.248, 3.498, 15.785], [9.06, 4.833, 15.465], [7.288, 8.001, 13.522], [2.856, 5.933, 14.82], [8.123, 10.606, 14.147], [4.016, 8.741, 15.826], [7.281, 8.758, 15.829], [5.756, 9.184, 18.111], [3.824, 6.802, 19.608], [9.581, 1.811, 13.278], [7.125, 7.78, 17.576], [2.205, 2.263, 14.598], [7.151, 5.88, 14.482], [10.297, 8.938, 15.407], [10.68, 7.758, 17.527], [7.577, 5.82, 11.908]]}, "run_times": ["melt and quench of 2 cells with the learned potential PET-MAD, 64 runs (162 atoms): 2,131 to 4,715 s each on 4 vCPUs (AMD EPYC, Intel Xeon).", "r²SCAN relaxation, 127 runs (162 atoms): 116 to 2,075 s each on 16 vCPUs (AMD EPYC, Intel Xeon).", "HSE06 single point, 3 runs (162 atoms): 518 to 958 s each on 16 vCPUs (AMD EPYC)."]}